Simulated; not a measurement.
{"title": "HCl breaking the Si–Ge back bond of (*Ge)₂SiCl₂, on Si₀.₅Ge₀.₅(100)-(2×1), with one Cl on each dimer atom (after 1 Cl₂), at site 4", "sort": "cleavage of a back bond", "process": "chemical etching, by neutral molecules or atoms in a vacuum, with no ions, light or solvent", "equation": "(*Ge)₂SiCl₂ + HCl(g) → (*Ge)SiCl₃ + *GeH", "notation": "A star marks an atom that is bound to the rest of the solid, a dot a dangling bond, and (g) one molecule or atom in the gas.", "surface": "Si₀.₅Ge₀.₅(100)-(2×1), with one Cl on each dimer atom. The surface had already been through (*Ge)₂(*GeCl)SiCl + Cl₂(g) → (*Ge)₂SiCl₂ + *GeCl₂. Each earlier step gave the lowest such product that a search found, whatever its barrier.", "molecules": ["HCl, hydrogen chloride"], "series": [{"series": "A molecule breaks one of a surface atom's bonds (the proton's relay: none; the surface: Si₀.₅Ge₀.₅(100)-(2×1), with one Cl on each dimer atom; the site: 4; the bond: to *Ge (a back bond); the atom's end groups: Cl₂; the atom's bonds to the solid: 2; the earlier steps: 1 × Cl₂)", "what_changes": "the etchant", "here": "HCl"}, {"series": "A molecule breaks one of a surface atom's bonds (the etchant: HCl; the proton's relay: none; the atom's end groups: Cl₂; the atom's bonds to the solid: 2; the earlier steps: 1 × Cl₂; the kind of bond: one to the solid)", "what_changes": "the surface and its site, and where an atom has unlike bonds the one that breaks", "here": "Si₀.₅Ge₀.₅(100)-(2×1), with one Cl on each dimer atom; site 4; (*Ge)₂SiCl₂; bond to *Ge (a back bond)"}, {"series": "A molecule breaks one of a surface atom's bonds (the etchant: HCl; the proton's relay: none; the surface: Si₀.₅Ge₀.₅(100)-(2×1), with one Cl on each dimer atom; the site: 4; the atom's end groups at first: Cl; the kind of bond: one to the solid; the earlier steps' gas: Cl₂)", "what_changes": "the number of earlier steps on that atom, and where an atom has unlike bonds the one that breaks", "here": "1, (*Ge)₂SiCl₂, bond to *Ge (a back bond)"}, {"series": "A molecule breaks one of a surface atom's bonds (the etchant: HX; the proton's relay: none; the surface: Si₀.₅Ge₀.₅(100)-(2×1), with one X on each dimer atom; the site: atom 53, (*Ge)₂SiX₂; the bond: to *Ge (a back bond); the atom's end groups: X₂; the atom's bonds to the solid: 2; the earlier steps: 1 × X₂)", "what_changes": "the halogen X", "here": "Cl"}], "method": {"slab": "The slab was cut from the bulk crystal, with 7 atomic layers and an H-capped back. The lowest 2 layers and their H are held. For this record DFT relaxed all but the 32 held atoms of the slab's 82 (Ge₂₈Si₂₈H₁₆Cl₁₀), in a periodic cell of 11.07 by 11.07 Å at 90° (1.22 nm²) that is 27.5 Å high. The cell's sides and the held atoms' places were set beforehand, with our DFT code, another plane-wave PAW code.", "dft": "Plane-wave PAW DFT in VASP 6.6.1, with a cutoff of 500 eV, a 2×2 mesh of k-points shifted from Γ by 0.5 and 0.5 of a step, Gaussian smearing of 0.01 eV and a dipole correction. Each gas is one molecule in a box, at the same cutoff. The PAW datasets are VASP's Cl_h, Ge_GW, Ge_d, H_GW and Si, whose projectors are applied in real space on slabs. Of an element's two, the one with the d shell as valence is for its atoms in the bonds that the search named, those that leave, those bound to N, O or F before the step, and a gas's. Structures were converged on r²SCAN+rVV10's own forces, to 0.03 eV/Å unless a doubt says otherwise, by our optimiser, in which a learned potential only chooses the next point. Each energy is then a single point from a fresh start, with its total moment held at a whole number. Where a closed shell on a slab had orbitals that polarise easily, or a narrow gap, a start with opposed moments was tried too, and a triplet if that won, if the gap was narrow or, in r²SCAN+rVV10, if one atom had filled and empty levels close together. A molecule with a small gap was tried at other total moments. Other methods began from r²SCAN+rVV10's moments, and on a slab kept an open shell's total. The lowest state is given, and that search can miss a lower one. The values in HSE06-D3(BJ), rev-vdW-DF2 and RPBE are such single points on r²SCAN+rVV10's structures, and not those methods' own minima or saddles. RPBE has no dispersion term, so can put a state that dispersion binds, as it does a large adsorbed molecule, far too high. Short launches in RPBE start each run, seed its spins, and print the charges of r²SCAN+rVV10's orbitals, which they then hold still. Their energies and forces, of which VASP can warn, aren't used. HSE06's exact exchange is on VASP's coarser grid (PRECFOCK = Fast), which by an estimate puts about 1% of such cases off by 0.02 to 0.05 eV, or over 10% of a small value.", "search": "Paths were searched with the potential PET-MAD (PET-MAD-S 1.6, learned from r²SCAN without spin), with D3(BJ) added. From 2 choices of reacting atoms it relaxed 97 poses with the bonds half made, tried to climb from 3 of them to saddles, and drove the bonds from 26 other starts, and found 1 path. 3 of the lowest paths were then tried in DFT. Each saddle has a negative curvature in DFT, and was followed down on both sides. A lower path, or another reaction altogether, may exist. Any barrier between the gas and the path's start wasn't searched for in DFT. Beside those counts, a second search from 23 new starts, with another learned potential, offered DFT two further paths. The lowest product was also sought by a second search, from new starts. ", "clusters": "A value “on a cluster” is the slab's in HSE06-D3(BJ), plus the named method's less HSE06-D3(BJ)'s on H12Cl4Ge5Si, which is cut from each structure around the reacting atoms, with H on its 11 cut bonds. A gas is its own cluster. Those runs are PySCF's, all-electron and scalar-relativistic (X2C), with density fitting and no counterpoise correction. The functionals are in x2c-TZVPPall with added diffuse functions, and the VV10 and rVV10 terms are evaluated on densities that were converged without them. Whatever the cluster leaves out, such as most of a molecule's binding by dispersion, stays the hybrid's. As a test of the cut, the change from r²SCAN+rVV10 to HSE06-D3(BJ) in the barrier differs by 0.02 eV between cluster and slab, or 2% of that value. In six steps of deposition, ωB97M-V's values on a cluster lay a mean 0.07 eV (6%) from its values on the whole slab in our DFT code, mostly binding more, and 0.19 eV (25%) for one adsorption.", "zero_point_terms": "They are harmonic, from the vibrations of 11 atoms at and around the reacting bonds, with all the others held. DFT's are from central differences of 0.03 Å, which soften the turning of an X–H, so that a free H₂'s or HF's reads up to about 200i cm⁻¹. "}, "known_errors": ["Where 17 saddles from the same search were set against experiments, mostly for small molecules on silicon and metals, r²SCAN+rVV10's energy from the gas was off by 0.38 eV on average (70% of their mean size), and too low in 16. Against seven measured activation energies of eliminations from silanes, halodisilanes and germanes in the gas, r²SCAN+rVV10 with zero-point terms was off by 0.18 eV on average (8%), and missed our mark on the changes between like reactions (0.28 eV off, or about 100% of their mean size). On those molecules ωB97M-V (7%) and CCSD(T) (5%) met our marks. The highest step of one atom's removal didn't predict the measured activation energies of eight whole etches of Si and SiO₂, and missed our mark. Three of those, all by halogens or their atoms, had a stage for which no path to a stable product was found, and the other five were off by 0.8 eV on average (about 80%). These checks, and any counts of repeated searches, are from calculations in our DFT code, another code. The quickest 26 of 28 steps that were searched afresh in both codes had the same sort of outcome, though in one a search found only a part of the path. Their r²SCAN+rVV10 barriers and other energies differed by a mean 0.018 eV (under 2%), and by at most 0.05 eV but for two reaction energies (0.13 and 0.28 eV), whose searches probably found different products. The other 2 weren't compared.", "In a random 44 steps with a whole barrier, a harder search from another seed moved that by a mean 0.04 eV (3%), and lowered no highest saddle by over 0.05 eV, but in two it found only a barrier 0.3 or 0.5 eV (5 or 48%) higher. Of eight with a partial or stray path, it lowered one by 1.05 eV (75% of those barriers' mean). Of 11 with no barrier, it gave a saddle in one. ", "Energies are electronic ones, extrapolated to no smearing, with no zero-point, thermal or entropy terms and no spin–orbit coupling. They hold for this slab and coverage, and the slab's size wasn't varied for this case.", "A surface that earlier steps prepared may not be in its lowest form. "], "doubts": ["The alloy is one random arrangement, with each layer half Ge and every dimer Si–Ge, whereas Ge gathers at a real face.", "Some of these results are doubtful; see the notes after them."], "reacting_bonds": {"mechanism_searched": "The reacting Si atom gains Cl, and the Ge atom from which it parts gains H.", "site_and_mechanism": "directly", "bonds_to_form": ["Si53–Cl83", "Ge46–H84"], "bonds_to_break": ["Cl83–H84", "Si53–Ge46"]}, "outcome": "Two saddles were found on the path. On the way other bonds change, and later change back (in intermediate 1, Cl78–H84 formed). A proton is held on the way by the surface's own Cl, so the surface helps this path as a base or a relay would. ", "values": [{"quantity": "barrier", "definition": "The energy of saddle 2 less that of the path's start. It's the path's largest rise from a minimum to a later saddle.", "eV": {"r²SCAN+rVV10": 1.38, "HSE06-D3(BJ)": 1.44, "rev-vdW-DF2": 1.25, "RPBE": 1.62, "ωB97M-V on a cluster": 1.46}, "agreement": "The slab's 3 methods with dispersion span 0.19 eV, or 14% of r²SCAN+rVV10's value.", "zero_point_term_to_add_eV": {"r²SCAN+rVV10": -0.02}}, {"quantity": "saddle's energy from the gas", "definition": "The energy of saddle 2 less that of the reactants apart. It's negative where the saddle lies below the gas's level.", "eV": {"r²SCAN+rVV10": 1.2, "HSE06-D3(BJ)": 1.25, "rev-vdW-DF2": 1.08, "RPBE": 1.69, "ωB97M-V on a cluster": 1.29}, "agreement": "The slab's 3 methods with dispersion agree on the sign, and span 0.17 eV, or 14% of r²SCAN+rVV10's value. RPBE, without dispersion, has the same sign as r²SCAN+rVV10.", "zero_point_term_to_add_eV": {"r²SCAN+rVV10": 0.0}}, {"quantity": "reverse barrier", "definition": "The energy of saddle 2 less that of the path's end. It's the largest such rise on the way back from the path's end.", "eV": {"r²SCAN+rVV10": 1.99, "HSE06-D3(BJ)": 1.96, "rev-vdW-DF2": 1.63, "RPBE": 1.62, "ωB97M-V on a cluster": 2.12}, "agreement": "The slab's 3 methods with dispersion span 0.36 eV, or 18% of r²SCAN+rVV10's value.", "zero_point_term_to_add_eV": {"r²SCAN+rVV10": -0.07}}, {"quantity": "largest rise", "definition": "Each method's own largest rise from one state to a later one, between the reactants and the products, among the states that it calculated. In r²SCAN+rVV10 it's from the path's start to saddle 2.", "eV": {"r²SCAN+rVV10": 1.38, "HSE06-D3(BJ)": 1.44, "rev-vdW-DF2": 1.25, "RPBE": 1.69, "ωB97M-V on a cluster": 1.46}, "agreement": "The slab's 3 methods with dispersion span 0.19 eV, or 14% of r²SCAN+rVV10's value.", "zero_point_term_to_add_eV": {"r²SCAN+rVV10": -0.02}}, {"quantity": "adsorption energy", "definition": "The energy of the path's start less that of the reactants apart. It's negative where the gas binds, before it reacts. Only places near the reacting sites were searched.", "eV": {"r²SCAN+rVV10": -0.18, "HSE06-D3(BJ)": -0.19, "rev-vdW-DF2": -0.17, "RPBE": 0.07, "ωB97M-V on a cluster": -0.17}, "agreement": "The slab's 3 methods with dispersion agree on the sign, and span 0.02 eV, or 11% of r²SCAN+rVV10's value. RPBE, without dispersion, has the opposite sign to r²SCAN+rVV10.", "zero_point_term_to_add_eV": {"r²SCAN+rVV10": 0.03}}, {"quantity": "reaction energy", "definition": "The energy of the path's end less that of the reactants apart. It's negative where the step releases energy. The product is the minimum in which this path ends, and may not be the lowest.", "eV": {"r²SCAN+rVV10": -0.79, "HSE06-D3(BJ)": -0.71, "rev-vdW-DF2": -0.55, "RPBE": 0.07, "ωB97M-V on a cluster": -0.83}, "agreement": "The slab's 3 methods with dispersion agree on the sign, and span 0.24 eV, or 30% of r²SCAN+rVV10's value. RPBE, without dispersion, has the opposite sign to r²SCAN+rVV10.", "zero_point_term_to_add_eV": {"r²SCAN+rVV10": 0.07}}, {"quantity": "reaction energy to the lowest product found", "definition": "The same equation's energy, to the lowest product of a separate search over sites and conformers, which a learned potential proposed and DFT relaxed. No path to that product is given. This case's series take this value. Its route or site: directly. In it Ge45 is bonded to H84, Si40, Si37 and Ge52; Si53 is bonded to Cl83, Cl81, Cl77 and Ge46; Cl83 is bonded to Si53; H84 is bonded to Ge45.", "eV": {"r²SCAN+rVV10": -1.05, "HSE06-D3(BJ)": -0.97, "rev-vdW-DF2": -0.88, "RPBE": -0.29}, "agreement": "The slab's 3 methods with dispersion agree on the sign, and span 0.17 eV, or 16% of r²SCAN+rVV10's value. RPBE, without dispersion, has the same sign as r²SCAN+rVV10."}], "rate_constants": {"about": "log₁₀ of rates in s⁻¹ over one saddle at one site, by harmonic transition-state theory. Each takes its method's energies, and r²SCAN+rVV10's quantum vibrations of the atoms that the zero-point terms cover, with those under 50 cm⁻¹ raised to that. The spread is that of the methods with dispersion. It isn't the whole error, since tunnelling, other paths, anharmonic motion and the other atoms' entropy are left out. None is given where a barrier is too low for the theory, or from a molecule that the method binds by under 3kT. They haven't been checked against measurements, and aren't rates of growth or etching.", "tables": [{"of": "From the gas over saddle 2. It's for a free site and an ideal gas at 1 Torr, and holds while adsorbed molecules mostly desorb again. None is given where they would mostly fill the site.", "rates": [{"celsius": 25, "log10_per_second": {"r²SCAN+rVV10": -17.7, "HSE06-D3(BJ)": -18.4, "rev-vdW-DF2": -15.6, "RPBE": -25.9, "ωB97M-V on a cluster": -19.1}, "spread_in_decades": 3.5}, {"celsius": 250, "log10_per_second": {"r²SCAN+rVV10": -8.8, "HSE06-D3(BJ)": -9.2, "rev-vdW-DF2": -7.6, "RPBE": -13.5, "ωB97M-V on a cluster": -9.6}, "spread_in_decades": 2.0}, {"celsius": 600, "log10_per_second": {"r²SCAN+rVV10": -4.0, "HSE06-D3(BJ)": -4.2, "rev-vdW-DF2": -3.3, "RPBE": -6.8, "ωB97M-V on a cluster": -4.5}, "spread_in_decades": 1.2}]}, {"of": "From the path's start over saddle 2. The molecule can desorb instead, so this doesn't rank gases by how readily they react.", "rates": [{"celsius": 25, "log10_per_second": {"r²SCAN+rVV10": -11.3, "HSE06-D3(BJ)": -12.4, "rev-vdW-DF2": -9.1, "RPBE": null, "ωB97M-V on a cluster": -12.6}, "spread_in_decades": 3.5}, {"celsius": 250, "log10_per_second": {"r²SCAN+rVV10": -1.5, "HSE06-D3(BJ)": -2.1, "rev-vdW-DF2": -0.3, "RPBE": null, "ωB97M-V on a cluster": -2.3}, "spread_in_decades": 2.0}]}, {"of": "Backwards from the path's end over saddle 2.", "rates": [{"celsius": 25, "log10_per_second": {"r²SCAN+rVV10": -19.3, "HSE06-D3(BJ)": -18.9, "rev-vdW-DF2": -13.3, "RPBE": -13.1, "ωB97M-V on a cluster": -21.5}, "spread_in_decades": 8.2}, {"celsius": 250, "log10_per_second": {"r²SCAN+rVV10": -5.0, "HSE06-D3(BJ)": -4.7, "rev-vdW-DF2": -1.6, "RPBE": -1.4, "ωB97M-V on a cluster": -6.3}, "spread_in_decades": 4.7}, {"celsius": 600, "log10_per_second": {"r²SCAN+rVV10": 2.6, "HSE06-D3(BJ)": 2.8, "rev-vdW-DF2": 4.7, "RPBE": 4.8, "ωB97M-V on a cluster": 1.9}, "spread_in_decades": 2.8}]}]}, "states": {"about": "All of these are r²SCAN+rVV10's, unless a key names another method. An atom's number is its place in the cell, and a bonded neighbour is any atom within about 1.3 times the sum of the covalent radii, which at a saddle can be a mere contact. Energies count from the surface before the step, with any arriving gas far away. An imaginary wavenumber is from DFT's curvature along a direction that the optimiser's model gave, so its size is roughly a lower limit. Stiff vibrations are the harmonic ones above 1300 cm⁻¹, of the atoms around the reacting bonds alone. A slab's gap and edges are those of the whole thin slab at its k-points, surface states and underside included, so they aren't the material's own. Those points omit Γ, so they can overstate even the slab's gap, and serve only to compare states. Where a molecule has no bound empty level, its LUMO is a state of its box. The dipole is the whole cell's, and is positive where its positive end is on top. Bader's charges are left out where their basins were doubtful, and on a slab with covalent bonds between like atoms, where their signs can mislead. Hirshfeld's are on another scale, and are usually several times smaller. ", "in_order": [{"state": "the surface before the step", "is": "a minimum", "lengths_Å": {"Si53–Ge46": 2.43}, "bonded_neighbours_Å": {"Ge46": "Ge38 2.43, Ge54 2.46, Ge33 2.51, Si53 2.43", "Si53": "Cl77 2.03, Cl81 2.09, Ge45 2.37, Ge46 2.43"}, "hirshfeld_charges_e": {"Ge46": -0.01, "Si53": 0.18}, "gap_eV": {"r²SCAN+rVV10": 1.47, "HSE06-D3(BJ)": 1.89}, "band_edges_from_the_vacuum_eV": {"r²SCAN+rVV10": {"highest_filled": -6.29, "lowest_empty": -4.82}, "HSE06-D3(BJ)": {"highest_filled": -6.58, "lowest_empty": -4.69}}, "dipole_e_Å": -0.89}, {"state": "the arriving gas", "is": "a molecule of HCl", "lengths_Å": {"Cl83–H84": 1.28}, "stiff_vibrations_per_cm": [2979], "bonded_neighbours_Å": {"Cl83": "H84 1.28", "H84": "Cl83 1.28"}, "hirshfeld_charges_e": {"Cl83": -0.11, "H84": 0.11}, "homo_lumo_gap_eV": {"r²SCAN+rVV10": 7.79, "HSE06-D3(BJ)": 8.3}}, {"state": "the path's start", "is": "a minimum", "energy_eV": -0.18, "lengths_Å": {"Si53–Cl83": 4.5, "Ge46–H84": 4.66, "Cl83–H84": 1.29, "Si53–Ge46": 2.43}, "stiff_vibrations_per_cm": [2853], "bonded_neighbours_Å": {"Ge46": "Ge38 2.43, Ge54 2.45, Ge33 2.51, Si53 2.43", "Si53": "Cl77 2.03, Cl81 2.08, Ge45 2.36, Ge46 2.43", "Cl83": "H84 1.29", "H84": "Cl83 1.29"}, "hirshfeld_charges_e": {"Ge46": -0.01, "Si53": 0.18, "Cl83": -0.13, "H84": 0.06}, "gap_eV": {"r²SCAN+rVV10": 1.48, "HSE06-D3(BJ)": 1.89}, "dipole_e_Å": -1.07}, {"state": "saddle 1", "is": "a saddle", "energy_eV": 0.76, "lengths_Å": {"Si53–Cl83": 2.17, "Ge46–H84": 3.31, "Cl83–H84": 1.89, "Si53–Ge46": 2.96}, "angles_deg": {"H84–Cl83–Si53": 126, "Ge46–Si53–Cl83": 81, "Cl83–H84–Ge46": 76, "Si53–Ge46–H84": 70}, "stiff_vibrations_per_cm": [1980], "bonded_neighbours_Å": {"Ge46": "Ge54 2.46, Ge33 2.48, Ge38 2.52, Si53 2.96", "Si53": "Cl77 2.08, Cl81 2.08, Cl83 2.17, Ge45 2.44, Ge46 2.96", "Cl83": "Si53 2.17", "H84": "Cl78 1.36"}, "hirshfeld_charges_e": {"Ge46": -0.04, "Si53": 0.23, "Cl83": -0.06, "H84": 0.06}, "gap_eV": {"r²SCAN+rVV10": 1.08, "HSE06-D3(BJ)": 1.43}, "dipole_e_Å": -0.66, "other_bonds_since_the_reactants": "Cl78–H84 formed"}, {"state": "intermediate 1", "is": "a minimum", "energy_eV": 0.51, "lengths_Å": {"Si53–Cl83": 2.07, "Ge46–H84": 3.62, "Cl83–H84": 2.23, "Si53–Ge46": 3.63}, "other_bonds_since_the_reactants": "Cl78–H84 formed"}, {"state": "saddle 2", "is": "a saddle", "energy_eV": 1.2, "lengths_Å": {"Si53–Cl83": 2.31, "Ge46–H84": 2.52, "Cl83–H84": 1.34, "Si53–Ge46": 3.72}, "angles_deg": {"H84–Cl83–Si53": 101, "Ge46–Si53–Cl83": 66, "Cl83–H84–Ge46": 128, "Si53–Ge46–H84": 51}, "imaginary_wavenumber_per_cm": 561, "stiff_vibrations_per_cm": [2233], "bonded_neighbours_Å": {"Ge46": "Ge33 2.44, Ge38 2.46, Ge54 2.47", "Si53": "Cl81 2.03, Cl77 2.04, Cl83 2.31, Ge45 2.44", "Cl83": "H84 1.34, Si53 2.31", "H84": "Cl83 1.34"}, "hirshfeld_charges_e": {"Ge46": -0.1, "Si53": 0.24, "Cl83": 0.13, "H84": 0.07}, "gap_eV": {"r²SCAN+rVV10": 1.15, "HSE06-D3(BJ)": 1.5}, "dipole_e_Å": -0.58}, {"state": "the path's end", "is": "a minimum", "energy_eV": -0.79, "lengths_Å": {"Si53–Cl83": 2.03, "Ge46–H84": 1.53, "Cl83–H84": 2.73, "Si53–Ge46": 4.07}, "stiff_vibrations_per_cm": [2100], "bonded_neighbours_Å": {"Ge46": "H84 1.53, Ge33 2.40, Ge38 2.41, Ge54 2.42", "Si53": "Cl83 2.03, Cl81 2.04, Cl77 2.04, Ge45 2.45", "Cl83": "Si53 2.03", "H84": "Ge46 1.53"}, "hirshfeld_charges_e": {"Ge46": 0.03, "Si53": 0.25, "Cl83": -0.05, "H84": -0.09}, "gap_eV": {"r²SCAN+rVV10": 1.56, "HSE06-D3(BJ)": 1.98}, "dipole_e_Å": -0.86}]}, "structures": {"about": "Positions in Å of the reacting groups and the atoms that hold them, with the vacuum along +z. The minima and saddles are r²SCAN+rVV10's. The slab is periodic in its plane, so two bonded atoms may be printed a cell apart.", "the path's start": "Ge33 2.66 5.54 12.68; Ge38 -0.09 8.36 12.42; Ge45 -1.38 4.03 13.80; Ge46 1.12 6.99 14.03; Si53 -0.23 5.43 15.32; Ge54 2.16 8.92 15.14; Cl77 1.30 4.67 16.42; Cl78 2.75 8.52 17.20; Cl81 -1.77 5.53 16.71; Cl83 0.66 6.57 19.58; H84 1.27 7.25 18.68", "saddle 1": "Ge33 2.67 5.57 12.59; Ge38 -0.01 8.25 12.48; Ge45 -1.47 4.13 13.96; Ge46 1.05 6.66 14.12; Si53 -0.39 4.89 16.01; Ge54 2.14 8.76 14.80; Cl77 0.04 2.90 16.41; Cl78 2.80 8.41 17.17; Cl81 -2.04 5.21 17.24; Cl83 1.16 5.62 17.35; H84 2.04 7.29 17.22", "saddle 2": "Ge33 2.69 5.58 12.54; Ge38 0.02 8.25 12.40; Ge45 -1.42 4.20 14.08; Ge46 1.05 6.67 13.99; Si53 -0.76 4.50 16.41; Ge54 2.20 8.66 14.87; Cl77 -0.20 2.58 16.77; Cl78 2.77 8.24 16.98; Cl81 -1.99 4.95 17.96; Cl83 1.22 5.36 17.23; H84 1.35 6.46 16.48", "the path's end": "Ge33 2.76 5.48 12.48; Ge38 -0.03 8.35 12.31; Ge45 -1.43 4.14 14.14; Ge46 1.31 6.93 13.72; Si53 -0.50 4.45 16.38; Ge54 2.24 8.73 15.04; Cl77 -0.20 2.45 16.67; Cl78 2.82 8.25 17.07; Cl81 -1.79 4.96 17.87; Cl83 1.30 5.32 16.73; H84 0.25 5.99 14.30"}, "notes_on_the_results": {"doubts": ["The layer is crowded, with a Cl of the reacting atom 2.97 Å from another atom's, and the energies include that strain or its relief."]}, "run_times": ["search for the lowest product with the learned potential PET-MAD and D3(BJ), 2 runs (82 to 84 atoms): 138 to 144 s each on 16 vCPUs (Intel Xeon).", "relaxations with the learned potential PET-MAD and D3(BJ) (82 atoms): 147 s on 8 vCPUs (AMD EPYC).", "search for the step's paths with the learned potential PET-MAD and D3(BJ) (84 atoms): 3,792 s on 16 vCPUs (AMD EPYC).", "starts for a second search with the learned potential PET-MAD and D3(BJ) (84 atoms): 224 s on 8 vCPUs (AMD EPYC).", "searches for saddles and their ends with a learned potential, and not DFT (84 atoms): 173 s on one shared H100.", "single points on a second search's paths with the learned potential PET-MAD and D3(BJ) (84 atoms): 65 s on 4 vCPUs (AMD EPYC).", "first guesses at the step's saddles with the learned potential PET-MAD and D3(BJ) (84 atoms): 126 s on 16 vCPUs (Intel Xeon).", "relaxations with a learned potential, and not DFT (84 atoms): 47 s on one shared H100.", "checks of the proposed structures with the learned potential PET-MAD and D3(BJ) (84 atoms): 21 s on 8 vCPUs (AMD EPYC).", "single points of a molecule or a capped cluster in HSE06-D3(BJ), ωB97M-V, r²SCAN+rVV10, in a triple-zeta basis, in PySCF, 5 runs (20 to 22 atoms): 172 to 328 s each on 16 vCPUs (AMD EPYC).", "single points of a molecule or a capped cluster in HSE06-D3(BJ), ωB97M-V, r²SCAN+rVV10, in a triple-zeta basis, in PySCF (2 atoms): 6 s on 8 vCPUs (AMD EPYC)."]}